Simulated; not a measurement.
{"material": "amorphous SiO₂/largely crystalline HfO₂ with an oxide layer of 50% Ce and 50% Zr", "family": "dipole layers between amorphous silica and largely crystalline hafnia", "design": {"dopant": "Ce", "codopant": "Zr", "share": 50}, "added_cations_1e14_per_cm2": {"Ce": 3.63, "Zr": 3.63}, "method": "Learned potentials made this structure. NEP89 quenched the two films, and PET-MAD relaxed them, and then, with every mass set to 25 u, melted the middle of the stack at 5000 K, held it at 3200 K for 4.5 ps, cooled it to 1400 K in 9 ps and then to 100 K, and relaxed it. r²SCAN at 500 eV (PAW, Γ point, dipole correction) then relaxed it for up to 12 steps, towards 0.12 eV/Å. Atoms tagged 0 stayed where the potentials put them, and those tagged 2 moved as one body. The undoped stacks' and crystalline oxides' values were calculated beforehand in the DFT code, with the same PAW files. A threshold shift is the vacuum step of a blank, which is the same stack with a layer of HfO₂, less this stack's.", "check_against_measurements": "This method missed its check: for six elements, differences between mean shifts were 0.32 V off, where 0.25 was allowed and predicting no change gives 0.44. That supports a large change's direction, and not its size. The other quantities are unchecked. No measured shift was compared for Ce. No measured shift was compared for Zr.", "limits": "There is no silicon channel, gate metal or fixed charge, and the layer was put at the interface by hand. The potentials have no explicit long-range electrostatics. PET-MAD's energies favour large dipoles more than r²SCAN's do, so it probably exaggerates differences between layers. The slab's free faces can set its gap. The melt's height is fixed by an assumed volume for each oxide, which the added thickness mostly repeats.", "note": "This is one small glass. Its step scatters from glass to glass by 0.6 to 1.2 V, depending on the layer, so only the mean of many is a prediction. A state's shares are as the DFT code divides it among the atoms, and another division would give other shares.", "zero_of_the_shifts": "The blank only adds HfO₂ to HfO₂, which should shift nothing, yet its vacuum step lies 0.26 ± 0.05 V from that of the stack with no layer, for an unknown cause. So the zero of these shifts is unsure by about that much, and those from the blank were mostly more negative than the measured ones.", "threshold_shift_of_all_cells_V": {"mean": -0.404, "standard_error": 0.06, "cells": 124, "mean_from_the_stack_with_no_layer": -0.144}, "r2SCAN": {"vacuum_step_hafnia_less_silica_eV": 0.03, "slab_gap_eV": 1.634, "highest_filled_state_shares": {"O": 0.92, "Si": 0.0, "Hf": 0.02, "Ce": 0.03, "Zr": 0.02}, "lowest_empty_state_shares": {"O": 0.03, "Si": 0.0, "Hf": 0.0, "Ce": 0.96, "Zr": 0.0}, "threshold_shift_V": -1.458, "largest_force_left_eV_per_angstrom": 0.867, "dopants": {"Ce": {"effective_coordination_number": 5.52, "oxygen_bond_angstrom": 2.24, "share_of_its_oxygens_on_Si": 0.36, "share_of_its_oxygens_on_Hf": 0.68}, "Zr": {"effective_coordination_number": 5.29, "oxygen_bond_angstrom": 2.086, "share_of_its_oxygens_on_Si": 0.24, "share_of_its_oxygens_on_Hf": 0.76}}, "Si_O_Si_bridges": 40, "oxygens_on_one_Si": 15, "O_O_bonds": 0}, "structure_from_the_learned_potentials": {"cell_angstrom": [10.5, 10.5, 30.0], "elements": "O Si Si Si O O O Si O O O Si Si O Si O Si Si Si O Si O O Si O O O Si Si O O O O O Si O O Si O O Si O O O O Si O O Si O O O O Si O Si O O O Si Si O O Si O O O O O O O O O O O O O O O Hf O O O Hf O O O Hf O O Hf O Hf O O O O Hf O O O Hf O O Hf O O Hf Hf Hf O O O Hf O Hf O O O O O Hf Hf Hf Hf O O O Hf Hf O O Hf O O O Hf Hf Hf O Hf O O O O O O O O Ce Ce O Zr Zr O Zr Ce O O O Zr O O O Ce O O O", "tags": "001111000001101110010001101001100011101001111100110101001111100011011110122121111112121212212111211222211221211221212212121221111222122211212221111111111111111111111111", "positions_angstrom": [[3.377, 3.662, 6.173], [4.443, 4.417, 7.157], [7.326, 6.748, 9.251], [10.484, 2.628, 13.933], [10.45, 8.462, 13.261], [2.945, 7.924, 11.931], [4.053, 10.207, 8.621], [3.452, 9.07, 7.618], [10.32, 10.194, 5.986], [0.429, 7.787, 7.27], [9.6, 4.135, 7.484], [3.45, 9.256, 12.666], [4.854, 10.065, 9.986], [0.727, 4.237, 5.529], [4.511, 6.074, 15.194], [4.709, 9.204, 13.656], [10.292, 6.868, 13.395], [1.226, 7.245, 8.618], [0.24, 4.218, 8.603], [0.937, 6.202, 12.408], [5.361, 7.169, 7.101], [0.87, 9.965, 8.441], [9.397, 2.346, 5.496], [7.984, 9.513, 10.321], [0.743, 1.253, 10.318], [4.699, 8.564, 6.714], [6.515, 3.098, 15.323], [9.644, 3.925, 5.897], [10.428, 0.563, 9.116], [2.316, 9.922, 13.587], [9.011, 0.022, 9.637], [4.219, 6.012, 7.034], [7.773, 5.666, 8.129], [6.551, 6.678, 6.109], [0.984, 2.745, 10.928], [4.808, 4.385, 11.201], [10.43, 3.694, 10.088], [0.819, 9.331, 6.941], [0.984, 2.937, 15.188], [2.749, 7.837, 8.456], [1.814, 3.294, 6.376], [8.187, 8.099, 9.538], [9.997, 1.087, 14.016], [3.463, 4.291, 18.705], [4.365, 5.53, 13.647], [1.892, 6.868, 11.293], [6.019, 4.172, 6.764], [0.948, 5.666, 8.714], [5.705, 1.986, 14.428], [6.407, 10.046, 9.877], [9.992, 1.498, 7.863], [8.816, 6.336, 12.883], [1.41, 1.772, 5.965], [3.544, 4.341, 10.2], [2.364, 9.515, 6.49], [7.235, 5.285, 6.619], [8.049, 9.579, 11.882], [2.52, 3.156, 10.62], [0.955, 7.653, 10.18], [5.152, 4.41, 12.78], [7.338, 6.26, 12.216], [4.112, 3.984, 8.681], [5.928, 7.349, 8.629], [10.37, 1.303, 6.282], [7.316, 5.93, 10.622], [4.906, 2.924, 13.33], [1.483, 3.366, 7.974], [4.528, 1.303, 15.362], [4.043, 10.145, 11.314], [6.731, 4.885, 12.917], [2.8, 5.762, 10.5], [8.346, 4.826, 5.502], [8.624, 9.159, 20.743], [3.394, 5.278, 22.687], [10.393, 0.027, 22.684], [8.716, 1.37, 20.886], [6.893, 7.806, 22.497], [0.01, 6.673, 18.817], [1.695, 3.937, 20.606], [6.903, 7.979, 20.358], [7.077, 1.318, 18.857], [8.564, 6.69, 17.056], [5.24, 9.285, 17.101], [10.394, 3.804, 24.073], [1.897, 2.231, 17.922], [8.642, 2.51, 24.444], [5.237, 1.273, 20.762], [1.644, 1.141, 22.966], [7.229, 9.271, 18.586], [5.143, 7.763, 24.452], [3.394, 3.803, 24.069], [10.043, 8.964, 15.908], [5.146, 1.14, 22.967], [10.187, 1.391, 18.674], [1.524, 1.365, 20.812], [3.428, 6.788, 19.032], [3.392, 2.552, 22.483], [1.748, 5.43, 19.207], [10.096, 9.279, 18.618], [1.648, 4.951, 24.503], [3.394, 0.025, 22.681], [8.644, 6.396, 22.984], [1.643, 2.51, 24.437], [4.621, 1.899, 18.21], [0.395, 3.416, 17.063], [8.644, 10.207, 24.5], [10.395, 5.28, 22.691], [6.85, 2.776, 20.31], [10.393, 9.06, 24.079], [6.942, 7.947, 16.882], [1.789, 8.463, 17.324], [5.144, 2.509, 24.439], [10.386, 2.556, 22.486], [0.435, 9.961, 14.504], [5.144, 4.95, 24.502], [10.355, 8.027, 20.344], [10.385, 7.807, 22.498], [8.641, 7.764, 24.459], [1.496, 9.212, 20.237], [6.892, 2.554, 22.484], [3.538, 7.337, 15.385], [8.643, 1.143, 22.969], [8.676, 0.113, 19.292], [5.146, 6.392, 22.98], [6.895, 3.802, 24.072], [8.555, 6.585, 20.618], [5.272, 6.623, 20.912], [6.06, 6.467, 15.656], [5.386, 0.065, 18.812], [3.394, 9.059, 24.076], [6.896, 5.279, 22.689], [1.645, 10.206, 24.498], [10.437, 2.687, 20.398], [5.143, 10.205, 24.498], [1.641, 7.764, 24.451], [8.646, 4.952, 24.504], [5.094, 5.41, 19.304], [1.348, 10.358, 18.263], [6.894, 9.058, 24.078], [3.316, 10.169, 18.835], [1.644, 6.393, 22.981], [6.895, 0.025, 22.684], [3.392, 7.803, 22.495], [1.316, 5.161, 17.118], [8.599, 3.836, 20.484], [4.16, 4.821, 16.145], [6.498, 6.832, 18.68], [7.421, 8.912, 15.233], [6.791, 4.296, 18.777], [3.608, 2.882, 16.652], [3.488, 9.397, 15.902], [6.458, 7.535, 12.532], [3.286, 8.287, 20.333], [6.782, 9.373, 13.479], [5.201, 9.143, 20.312], [0.161, 7.304, 16.759], [7.94, 4.738, 15.25], [10.451, 4.176, 18.979], [10.402, 6.336, 14.92], [1.586, 6.724, 20.864], [8.617, 5.24, 18.923], [8.952, 4.005, 16.974], [6.549, 0.866, 13.672], [1.681, 0.171, 16.172], [3.352, 2.502, 20.168], [5.152, 3.893, 20.649], [9.212, 3.614, 14.067], [0.716, 2.84, 12.491]]}, "structure_after_r2SCAN": {"cell_angstrom": [10.5, 10.5, 30.0], "elements": "O Si Si Si O O O Si O O O Si Si O Si O Si Si Si O Si O O Si O O O Si Si O O O O O Si O O Si O O Si O O O O Si O O Si O O O O Si O Si O O O Si Si O O Si O O O O O O O O O O O O O O O Hf O O O Hf O O O Hf O O Hf O Hf O O O O Hf O O O Hf O O Hf O O Hf Hf Hf O O O Hf O Hf O O O O O Hf Hf Hf Hf O O O Hf Hf O O Hf O O O Hf Hf Hf O Hf O O O O O O O O Ce Ce O Zr Zr O Zr Ce O O O Zr O O O Ce O O O", "tags": "001111000001101110010001101001100011101001111100110101001111100011011110122121111112121212212111211222211221211221212212121221111222122211212221111111111111111111111111", "positions_angstrom": [[3.377, 3.662, 6.173], [4.443, 4.417, 7.157], [7.335, 6.751, 9.237], [10.378, 2.219, 13.69], [10.546, 8.283, 13.261], [2.985, 7.775, 11.962], [4.053, 10.207, 8.621], [3.452, 9.07, 7.618], [10.32, 10.194, 5.986], [0.429, 7.787, 7.27], [9.6, 4.135, 7.484], [3.509, 9.122, 12.662], [4.882, 10.04, 9.973], [0.727, 4.237, 5.529], [4.644, 5.491, 15.314], [4.747, 9.013, 13.667], [10.314, 6.701, 13.337], [1.226, 7.245, 8.618], [0.24, 4.218, 8.603], [0.934, 6.037, 12.323], [5.361, 7.169, 7.101], [0.87, 9.965, 8.441], [9.397, 2.346, 5.496], [7.987, 9.48, 10.295], [0.788, 1.23, 10.279], [4.699, 8.564, 6.714], [6.586, 2.96, 15.136], [9.644, 3.925, 5.897], [10.428, 0.563, 9.116], [2.354, 9.791, 13.536], [9.035, 0.019, 9.69], [4.219, 6.012, 7.034], [7.773, 5.666, 8.129], [6.551, 6.678, 6.109], [1.032, 2.705, 10.897], [4.816, 4.284, 11.223], [10.463, 3.671, 10.09], [0.819, 9.331, 6.941], [0.722, 2.1, 15.093], [2.749, 7.837, 8.456], [1.814, 3.294, 6.376], [8.211, 8.095, 9.461], [9.889, 0.693, 13.448], [3.434, 3.616, 18.649], [4.421, 4.688, 13.889], [1.909, 6.79, 11.273], [6.019, 4.172, 6.764], [0.948, 5.666, 8.714], [5.878, 1.738, 14.318], [6.432, 10.057, 9.842], [9.992, 1.498, 7.863], [8.817, 6.22, 12.831], [1.41, 1.772, 5.965], [3.572, 4.305, 10.206], [2.364, 9.515, 6.49], [7.235, 5.285, 6.619], [7.993, 9.362, 11.851], [2.557, 3.108, 10.57], [0.983, 7.633, 10.19], [5.308, 4.0, 12.736], [7.333, 6.096, 12.171], [4.112, 3.984, 8.681], [5.928, 7.349, 8.629], [10.37, 1.303, 6.282], [7.362, 5.874, 10.566], [5.382, 2.401, 12.892], [1.483, 3.366, 7.974], [4.536, 1.257, 15.093], [4.093, 9.997, 11.313], [6.802, 4.684, 12.829], [2.834, 5.722, 10.451], [8.346, 4.826, 5.502], [8.649, 8.494, 20.54], [3.396, 4.548, 22.471], [10.394, -0.703, 22.468], [8.736, 0.703, 20.681], [6.894, 7.075, 22.281], [0.104, 6.084, 18.527], [1.641, 3.258, 20.447], [6.904, 7.323, 20.17], [7.106, 0.723, 18.649], [8.564, 6.253, 16.92], [5.317, 8.832, 16.865], [10.395, 3.074, 23.857], [1.927, 1.522, 17.942], [8.643, 1.78, 24.228], [5.253, 0.607, 20.55], [1.645, 0.41, 22.75], [7.237, 8.674, 18.444], [5.144, 7.032, 24.236], [3.396, 3.072, 23.853], [10.034, 8.929, 15.85], [5.146, 0.409, 22.751], [10.092, 0.876, 18.384], [1.442, 0.603, 20.46], [3.392, 6.143, 18.782], [3.393, 1.821, 22.267], [1.731, 4.732, 18.987], [10.143, 8.684, 18.455], [1.649, 4.22, 24.287], [3.395, -0.706, 22.465], [8.645, 5.666, 22.768], [1.644, 1.78, 24.221], [4.606, 1.302, 18.004], [0.282, 2.536, 17.012], [8.645, 9.477, 24.284], [10.396, 4.55, 22.475], [6.864, 2.157, 20.114], [10.394, 8.329, 23.863], [6.899, 7.457, 16.74], [1.8, 7.931, 17.106], [5.145, 1.779, 24.223], [10.387, 1.825, 22.27], [0.482, 9.858, 14.411], [5.145, 4.219, 24.286], [10.387, 7.338, 20.156], [10.386, 7.076, 22.282], [8.642, 7.034, 24.243], [1.556, 8.504, 20.051], [6.894, 1.823, 22.268], [3.666, 6.758, 15.33], [8.644, 0.413, 22.753], [8.676, -0.515, 19.1], [5.147, 5.661, 22.764], [6.896, 3.072, 23.856], [8.595, 5.935, 20.379], [5.245, 5.953, 20.661], [6.2, 5.974, 15.469], [5.406, -0.508, 18.637], [3.395, 8.328, 23.86], [6.897, 4.548, 22.473], [1.646, 9.475, 24.282], [10.415, 2.078, 20.222], [5.144, 9.475, 24.282], [1.642, 7.033, 24.235], [8.647, 4.221, 24.288], [5.106, 4.762, 18.981], [1.413, 9.894, 18.299], [6.895, 8.327, 23.862], [3.366, 9.546, 18.611], [1.645, 5.662, 22.765], [6.896, -0.705, 22.468], [3.393, 7.073, 22.279], [1.564, 4.028, 16.94], [8.602, 3.202, 20.301], [4.463, 4.481, 16.537], [6.493, 6.235, 18.459], [7.594, 8.297, 15.099], [6.843, 3.666, 18.555], [3.52, 2.458, 16.574], [3.425, 8.823, 15.86], [6.369, 7.295, 12.498], [3.342, 7.552, 20.154], [6.834, 9.068, 13.512], [5.21, 8.484, 20.09], [-0.024, 7.194, 16.665], [8.096, 4.495, 15.094], [10.428, 3.574, 18.792], [10.41, 6.139, 14.855], [1.574, 6.006, 20.659], [8.62, 4.621, 18.698], [9.026, 3.545, 16.757], [6.826, 0.492, 14.01], [1.788, -0.263, 16.131], [3.365, 1.841, 19.986], [5.186, 3.254, 20.4], [9.206, 3.306, 13.779], [0.867, 2.706, 12.473]]}, "run_times": ["melt and quench of 2 cells with the learned potential PET-MAD, 64 runs (168 atoms): 3,961 to 6,236 s each on 4 vCPUs (AMD EPYC, Intel Xeon).", "r²SCAN relaxation, 126 runs (168 atoms): 419 to 7,261 s each on 16 vCPUs (AMD EPYC, Intel Xeon).", "HSE06 single point, 4 runs (168 atoms): 572 to 2,660 s each on 16 vCPUs (AMD EPYC, Intel Xeon).", "r²SCAN relaxation, with no result as it passed its time limit: 21,604 s on 16 vCPUs (AMD EPYC)."]}